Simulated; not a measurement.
{"material": "Gd₃Si₅ on N-terminated diamond(111)", "family": "contacts to diamond", "design": {"semiconductor": "diamond", "face": "(111)", "contact": "Gd3Si5", "termination": "N"}, "name": "Gd₃Si₅ on N-terminated diamond(111)", "semiconductor": "diamond", "semiconductor_face": "(111)", "contact": "Gd3Si5", "contact_structure": "AlB₂ type with ordered vacancies", "contact_space_group": "P-62m", "spin": "none, so any magnetic order is left out", "terminating_element": "N", "segregated_element": null, "method": "Periodic cells of alternating semiconductor and contact, each with two interfaces and its own orientation of the contact, which takes the strain. The learned potential PET-MAD chose each cell's endings and arrangement. Our DFT code then relaxed all but the semiconductor's middle in r²SCAN (PAW, 480 eV). A barrier joins r²SCAN's Fermi level to the bulk's HSE06 band edges through the electrostatic potential in that middle, with spin–orbit coupling in the valence edge. It and the interface energy are means of the cell's two interfaces. The interface energy is against the bulk semiconductor and the strained contact, whose strain energy is the learned potential's, at the chemical potentials given, which are in the middle of any range that is left free, and against the pure element for any added atoms. That with no reservoir has each cell at the potentials that favour it least, of those that the two crystals allow. A relaxation has settled once its forces are under 0.12 eV/Å and the next step promises under 0.03 eV, or once they are under 0.35 eV/Å and two steps have gained under 0.03 eV.", "check_against_measurements": {"summary": "This method failed its comparison with measurements on such contacts. Against published hole barriers of 38 contacts on bare or terminated diamond, it was 0.62 eV off (root mean square), and 0.31 eV too high on average. The difference between two contacts or terminations was 0.66 eV off, which ties with the 0.67 eV of predicting none. Compounds and interface energies are unchecked. That comparison came before terminated faces were made to keep their order, and a rerun of most of those cases was no better. The calculated gap is 5.30 eV, against a measured 5.47 (as quoted by Baumann and Nemanich, Journal of Applied Physics 83, 2072, 1998). So these values are this method's, and aren't known to be a real contact's.", "properties": {}}, "known_limit": "Where our DFT code holds a lanthanide's 4f shell in the core, it uses pslibrary's PAW files with an added f projector. That projector was set by agreement with VASP, so a repeat in VASP isn't wholly independent.", "notes": ["with one cell, the barrier is that of the arrangement found, and another search could give a different one", "the 4f electrons of Gd are held in the core, as for a trivalent atom", "every interface is clean and at 0 K; the search lets the outer 3 to 4 Å of each crystal mix, which for a reactive metal can take up most or all of the contact, as that may be only 11 Å thick", "the search is short and can miss the lowest arrangement, and the barriers have no image lowering or band bending", "the k-mesh is shifted to leave out the zone's centre, so states at a band's very edge aren't sampled; a negative barrier means that the Fermi level lies in the band, and its size is rough", "VASP supplied the band edges' small steps from the k-mesh to the true extrema, and the spin–orbit shift", "the learned potential was given Y in place of Gd", "each face has one terminating atom for each of its outer atoms, and the search favoured arrangements that keep that layer on it under the contact"], "caution": "Some of these results are doubtful; see the notes after them.", "electron_barrier_eV": 2.48, "hole_barrier_eV": 2.81, "hse06_band_gap_eV": 5.3, "interface_energy_J_per_m2": 2.91, "interface_energy_with_no_reservoir_J_per_m2": 3.52, "values_are": "means over the cells", "cells_without_a_result": 0, "barrier_standard_error_eV": 0.79, "barrier_standard_error_is": "from the difference between a cell's two interfaces", "chemical_potentials_against_the_elements_eV": {"C": 0.0, "Gd": -0.98, "Si": -0.59}, "cells": [{"contact_face": "(0001)", "contact_strains_percent": [-0.5, -0.5], "area_angstrom2": 38.4, "formula": "C133Gd12N14Si15", "electron_barrier_eV": 2.48, "hole_barrier_eV": 2.81, "interface_energy_J_per_m2": 2.91, "rough_electron_barriers_at_the_semiconductors_upper_and_lower_faces_from_the_field_in_its_middle_eV": [1.69, 3.27], "k_mesh": [6, 6, 1], "largest_force_eV_per_angstrom": 1.116, "relaxation_settled": false, "thickest_mixed_layer_angstrom": 0.0, "contact_atoms": 27, "contact_atoms_over_3.6_angstrom_from_the_semiconductors": 21, "structure_from_the_learned_potential": {"lattice_angstrom": [[-1.259, 6.541, 0.0], [-5.035, -4.361, 0.0], [-1.314, 0.885, 36.955]], "species": ["Si", "Si", "Si", "Si", "Si", "Gd", "Gd", "Gd", "N", "N", "N", "N", "N", "N", "N", "C", "C", "C", "C", "C", "C", "C", "C", "C", "C", "C", "C", "C", "C", "C", "C", "C", "C", "C", "C", "C", "C", "C", "C", "C", "C", "C", "C", "C", "C", "C", "C", "C", "C", "C", "C", "C", "C", "C", "C", "C", "C", "C", "C", "C", "C", "C", "C", "C", "C", "C", "C", "C", "C", "C", "C", "C", "C", "C", "C", "C", "C", "C", "C", "C", "C", "C", "C", "C", "C", "C", "C", "C", "C", "C", "C", "C", "C", "C", "C", "C", "C", "C", "C", "C", "C", "C", "C", "C", "C", "C", "C", "C", "C", "C", "C", "C", "C", "C", "C", "C", "C", "C", "C", "C", "C", "C", "C", "C", "C", "C", "C", "C", "C", "C", "C", "C", "C", "C", "C", "C", "C", "C", "C", "C", "C", "C", "C", "C", "C", "C", "C", "C", "N", "N", "N", "N", "N", "N", "N", "Gd", "Gd", "Gd", "Si", "Si", "Si", "Si", "Si", "Gd", "Gd", "Gd", "Si", "Si", "Si", "Si", "Si", "Gd", "Gd", "Gd"], "cartesian_positions_angstrom": [[-3.73, 2.113, -15.747], [-1.213, -0.803, -15.65], [-3.588, -0.318, -15.633], [-1.712, 3.44, -15.602], [-4.632, -3.348, -15.59], [-5.377, 0.928, -13.478], [-1.897, 1.208, -13.419], [-3.89, 4.185, -13.362], [-3.797, 2.318, -12.192], [-2.188, 4.786, -11.986], [-1.663, 6.152, -11.969], [-2.96, -0.136, -11.955], [-4.424, -1.851, -11.893], [-0.753, 2.212, -11.887], [-4.368, -0.39, -11.875], [-3.771, 2.213, -10.705], [-2.441, 4.408, -10.589], [-1.314, 6.473, -10.568], [-2.57, -0.018, -10.522], [-1.182, 2.193, -10.503], [-3.852, -2.17, -10.492], [-4.936, -0.04, -10.431], [-5.056, 2.892, -10.135], [-2.496, 2.929, -10.136], [-2.521, -1.459, -10.038], [-1.274, 0.705, -10.03], [-3.754, 0.755, -9.986], [-1.221, 5.069, -9.988], [-5.024, -1.458, -9.859], [-5.038, 2.898, -8.525], [-2.508, 2.915, -8.524], [-2.515, -1.469, -8.49], [-1.262, 0.719, -8.485], [-3.757, 0.754, -8.465], [-1.235, 5.079, -8.466], [-5.026, -1.447, -8.398], [-3.774, 3.626, -8.001], [-5.024, 1.46, -7.965], [-1.254, -0.734, -7.972], [-2.507, 1.467, -7.97], [-5.027, -2.918, -7.968], [-3.758, -0.716, -7.941], [-1.262, 3.632, -7.947], [-3.777, 3.624, -6.44], [-5.032, 1.453, -6.422], [-1.258, -0.733, -6.425], [-2.511, 1.464, -6.421], [-5.032, -2.918, -6.425], [-3.768, -0.72, -6.41], [-1.264, 3.633, -6.415], [-2.52, 4.356, -5.912], [-3.775, 2.18, -5.911], [-3.773, -2.183, -5.918], [0.003, -0.006, -5.908], [-1.254, 2.18, -5.908], [-5.037, 0.0, -5.909], [-2.508, 0.003, -5.906], [-2.518, 4.363, -4.368], [-6.292, 2.186, -4.364], [-3.78, 2.182, -4.368], [-5.034, 0.004, -4.373], [-1.257, 2.181, -4.369], [-3.774, -2.179, -4.373], [-2.509, 0.009, -4.366], [-5.033, -1.45, -3.854], [-1.257, 5.092, -3.857], [-3.773, 0.727, -3.854], [-5.033, 2.911, -3.851], [-1.254, 0.731, -3.847], [-2.52, 2.906, -3.858], [-2.516, -1.448, -3.853], [-5.036, -1.454, -2.313], [-1.259, 5.088, -2.313], [-3.777, 0.727, -2.313], [-5.036, 2.907, -2.313], [-1.259, 0.727, -2.313], [-2.518, 2.907, -2.313], [-2.518, -1.454, -2.313], [-3.777, -0.727, -1.799], [-5.036, 1.454, -1.799], [-2.518, 1.454, -1.799], [-3.777, 3.634, -1.799], [-5.036, -2.907, -1.799], [-1.259, 3.634, -1.799], [-1.259, -0.727, -1.799], [-3.777, -0.727, -0.257], [-5.036, 1.454, -0.257], [-2.518, 1.454, -0.257], [-3.777, 3.634, -0.257], [-5.036, -2.907, -0.257], [-1.259, 3.634, -0.257], [-1.259, -0.727, -0.257], [-2.518, 0.0, 0.257], [-3.777, 2.18, 0.257], [-1.259, 2.18, 0.257], [-2.518, 4.361, 0.257], [-3.777, -2.18, 0.257], [-5.036, 0.0, 0.257], [-1.259, 6.541, 0.257], [-2.518, 0.0, 1.799], [-3.777, 2.18, 1.799], [-1.259, 2.18, 1.799], [-2.518, 4.361, 1.799], [-3.777, -2.18, 1.799], [-5.036, 0.0, 1.799], [-1.259, 6.541, 1.799], [-1.259, 0.727, 2.313], [-2.518, 2.907, 2.313], [-5.036, -1.454, 2.313], [-1.259, 5.088, 2.313], [-2.518, -1.454, 2.313], [-3.777, 0.727, 2.313], [-5.036, 2.907, 2.313], [-1.263, 0.726, 3.854], [-2.52, 2.905, 3.854], [-5.037, -1.456, 3.858], [-1.263, 5.084, 3.851], [-2.524, -1.452, 3.852], [-3.778, 0.729, 3.858], [-5.034, 2.909, 3.853], [-5.038, -2.912, 4.358], [-1.262, -0.731, 4.356], [-3.776, 3.636, 4.36], [-5.041, 1.453, 4.36], [-2.518, 1.453, 4.364], [-3.782, -0.726, 4.363], [-1.261, 3.633, 4.361], [-5.039, -2.91, 5.904], [-5.04, 1.46, 5.907], [-3.781, -0.721, 5.912], [-3.78, 3.637, 5.906], [-1.263, -0.73, 5.904], [-2.524, 1.453, 5.911], [-1.264, 3.631, 5.909], [-3.782, -2.178, 6.411], [-3.78, 2.183, 6.42], [-6.301, 2.181, 6.418], [-5.044, 0.006, 6.421], [-2.52, 0.001, 6.421], [-1.26, 2.178, 6.429], [-2.519, 4.358, 6.431], [-3.777, -2.185, 7.925], [-3.78, 2.181, 7.932], [-0.001, -0.004, 7.928], [-2.524, 0.0, 7.936], [-5.04, 0.005, 7.949], [-1.256, 2.18, 7.956], [-2.518, 4.363, 7.96], [-5.042, 2.902, 8.475], [-3.781, 0.731, 8.472], [-2.522, 2.9, 8.49], [-2.526, -1.452, 8.478], [-5.024, -1.446, 8.486], [-1.256, 0.72, 8.481], [-1.264, 5.097, 8.492], [-1.733, 6.037, 11.04], [-4.071, -1.387, 11.054], [-3.052, 2.163, 11.064], [-0.918, 1.912, 12.973], [-3.019, 4.33, 12.973], [-4.909, 0.572, 12.977], [-5.052, 2.995, 12.99], [-2.524, 0.092, 13.007], [-3.034, 2.201, 15.035], [-1.709, 6.013, 15.036], [-4.1, -1.402, 15.036], [-5.046, 2.994, 17.117], [-2.528, 0.089, 17.119], [-4.894, 0.584, 17.123], [-0.912, 1.887, 17.124], [-3.034, 4.333, 17.125], [-3.011, 2.206, 19.202], [-1.715, 5.995, 19.198], [-4.113, -1.392, 19.199]]}, "structure_relaxed_in_r2scan": {"lattice_angstrom": [[-1.259, 6.541, 0.0], [-5.035, -4.361, 0.0], [-1.456, 0.801, 36.949]], "species": ["Si", "Si", "Si", "Si", "Si", "Gd", "Gd", "Gd", "N", "N", "N", "N", "N", "N", "N", "C", "C", "C", "C", "C", "C", "C", "C", "C", "C", "C", "C", "C", "C", "C", "C", "C", "C", "C", "C", "C", "C", "C", "C", "C", "C", "C", "C", "C", "C", "C", "C", "C", "C", "C", "C", "C", "C", "C", "C", "C", "C", "C", "C", "C", "C", "C", "C", "C", "C", "C", "C", "C", "C", "C", "C", "C", "C", "C", "C", "C", "C", "C", "C", "C", "C", "C", "C", "C", "C", "C", "C", "C", "C", "C", "C", "C", "C", "C", "C", "C", "C", "C", "C", "C", "C", "C", "C", "C", "C", "C", "C", "C", "C", "C", "C", "C", "C", "C", "C", "C", "C", "C", "C", "C", "C", "C", "C", "C", "C", "C", "C", "C", "C", "C", "C", "C", "C", "C", "C", "C", "C", "C", "C", "C", "C", "C", "C", "C", "C", "C", "C", "C", "N", "N", "N", "N", "N", "N", "N", "Gd", "Gd", "Gd", "Si", "Si", "Si", "Si", "Si", "Gd", "Gd", "Gd", "Si", "Si", "Si", "Si", "Si", "Gd", "Gd", "Gd"], "cartesian_positions_angstrom": [[-3.791, 2.156, -15.838], [-1.255, -0.773, -15.763], [-3.592, -0.254, -15.744], [-1.812, 3.466, -15.759], [-4.69, -3.348, -15.711], [-5.425, 0.911, -13.632], [-1.952, 1.282, -13.489], [-3.916, 4.229, -13.461], [-3.784, 2.347, -12.19], [-2.244, 4.822, -11.982], [-1.627, 6.1, -11.974], [-2.964, -0.113, -11.967], [-4.422, -1.862, -11.912], [-0.741, 2.204, -11.9], [-4.377, -0.364, -11.905], [-3.782, 2.226, -10.723], [-2.456, 4.408, -10.582], [-1.313, 6.468, -10.572], [-2.569, -0.012, -10.541], [-1.189, 2.195, -10.524], [-3.855, -2.159, -10.505], [-4.941, -0.032, -10.464], [-5.062, 2.899, -10.142], [-2.503, 2.927, -10.144], [-2.526, -1.455, -10.044], [-1.279, 0.711, -10.045], [-3.759, 0.757, -10.004], [-1.224, 5.064, -9.993], [-5.031, -1.446, -9.876], [-5.042, 2.896, -8.522], [-2.519, 2.918, -8.531], [-2.524, -1.456, -8.492], [-1.272, 0.722, -8.49], [-3.769, 0.759, -8.477], [-1.244, 5.082, -8.467], [-5.039, -1.448, -8.409], [-3.78, 3.634, -8.0], [-5.032, 1.459, -7.959], [-1.259, -0.73, -7.97], [-2.515, 1.47, -7.974], [-5.035, -2.918, -7.964], [-3.77, -0.712, -7.946], [-1.271, 3.636, -7.946], [-3.778, 3.63, -6.435], [-5.037, 1.46, -6.417], [-1.26, -0.725, -6.423], [-2.514, 1.461, -6.427], [-5.035, -2.916, -6.422], [-3.769, -0.717, -6.416], [-1.264, 3.637, -6.415], [-2.52, 4.362, -5.913], [-3.775, 2.182, -5.91], [-3.775, -2.178, -5.915], [0.0, -0.0, -5.903], [-1.258, 2.182, -5.908], [-5.034, 0.004, -5.908], [-2.514, 0.006, -5.905], [-2.521, 4.361, -4.369], [-6.295, 2.177, -4.364], [-3.776, 2.177, -4.365], [-5.034, -0.004, -4.368], [-1.256, 2.175, -4.367], [-3.773, -2.183, -4.371], [-2.515, 0.001, -4.366], [-5.032, -1.458, -3.855], [-1.256, 5.084, -3.855], [-3.776, 0.721, -3.854], [-5.035, 2.906, -3.854], [-1.257, 0.724, -3.851], [-2.515, 2.906, -3.856], [-2.517, -1.454, -3.853], [-5.036, -1.454, -2.313], [-1.259, 5.088, -2.313], [-3.777, 0.727, -2.313], [-5.036, 2.907, -2.313], [-1.259, 0.727, -2.313], [-2.518, 2.907, -2.313], [-2.518, -1.454, -2.313], [-3.777, -0.727, -1.799], [-5.036, 1.454, -1.799], [-2.518, 1.454, -1.799], [-3.777, 3.634, -1.799], [-5.036, -2.907, -1.799], [-1.259, 3.634, -1.799], [-1.259, -0.727, -1.799], [-3.777, -0.727, -0.257], [-5.036, 1.454, -0.257], [-2.518, 1.454, -0.257], [-3.777, 3.634, -0.257], [-5.036, -2.907, -0.257], [-1.259, 3.634, -0.257], [-1.259, -0.727, -0.257], [-2.518, 0.0, 0.257], [-3.777, 2.18, 0.257], [-1.259, 2.18, 0.257], [-2.518, 4.361, 0.257], [-3.777, -2.18, 0.257], [-5.036, 0.0, 0.257], [-1.259, 6.541, 0.257], [-2.518, 0.0, 1.799], [-3.777, 2.18, 1.799], [-1.259, 2.18, 1.799], [-2.518, 4.361, 1.799], [-3.777, -2.18, 1.799], [-5.036, 0.0, 1.799], [-1.259, 6.541, 1.799], [-1.259, 0.727, 2.313], [-2.518, 2.907, 2.313], [-5.036, -1.454, 2.313], [-1.259, 5.088, 2.313], [-2.518, -1.454, 2.313], [-3.777, 0.727, 2.313], [-5.036, 2.907, 2.313], [-1.249, 0.721, 3.85], [-2.51, 2.913, 3.854], [-5.038, -1.457, 3.852], [-1.254, 5.098, 3.853], [-2.521, -1.458, 3.859], [-3.78, 0.735, 3.859], [-5.029, 2.915, 3.854], [-5.032, -2.908, 4.371], [-1.256, -0.732, 4.379], [-3.771, 3.635, 4.386], [-5.04, 1.468, 4.384], [-2.503, 1.45, 4.354], [-3.785, -0.73, 4.367], [-1.255, 3.646, 4.37], [-5.034, -2.896, 5.912], [-5.025, 1.477, 5.929], [-3.782, -0.721, 5.915], [-3.77, 3.636, 5.935], [-1.255, -0.718, 5.93], [-2.507, 1.457, 5.882], [-1.262, 3.653, 5.916], [-3.789, -2.188, 6.452], [-3.737, 2.172, 6.44], [-6.289, 2.219, 6.46], [-5.041, 0.031, 6.435], [-2.529, -0.006, 6.424], [-1.25, 2.192, 6.427], [-2.517, 4.372, 6.453], [-3.892, -2.176, 8.014], [-3.542, 2.06, 7.899], [-0.051, 0.137, 8.025], [-2.579, -0.027, 7.937], [-5.037, 0.084, 7.968], [-1.265, 2.227, 7.966], [-2.527, 4.364, 8.001], [-5.434, 3.148, 8.728], [-3.728, 0.723, 8.467], [-2.478, 2.882, 8.468], [-2.533, -1.458, 8.52], [-5.042, -1.321, 8.472], [-1.333, 0.72, 8.489], [-1.268, 5.135, 8.51], [-1.879, 6.054, 10.83], [-4.256, -1.527, 10.86], [-3.276, 2.103, 10.784], [-1.112, 1.877, 12.79], [-3.195, 4.273, 12.755], [-5.118, 0.473, 12.778], [-5.235, 2.918, 12.825], [-2.724, 0.047, 12.795], [-3.212, 2.164, 14.865], [-1.905, 5.933, 14.862], [-4.273, -1.459, 14.882], [-5.247, 2.933, 16.981], [-2.709, 0.052, 16.977], [-5.048, 0.551, 16.996], [-1.087, 1.823, 16.996], [-3.3, 4.304, 16.972], [-3.215, 2.136, 19.067], [-1.904, 5.954, 19.074], [-4.274, -1.45, 19.072]]}}], "notes_on_the_results": {"notes": ["the relaxation of cell 1 stopped before it had settled, so those values aren't a fully relaxed interface's", "the search could add or remove atoms at the chemical potentials given, as if from a reservoir, and the interface energy includes what that gained; had the two crystals been their only source, with pure elements left over, the same cells would give 3.52 J/m², or less if those elements reacted in turn"]}, "run_times": ["structure search with the learned potential PET-MAD (174 atoms): 1,165 s on 16 vCPUs (AMD EPYC).", "r²SCAN relaxation in our DFT code (174 atoms): 921 s on 16 vCPUs (AMD EPYC).", "r²SCAN single point in our DFT code (174 atoms): 1,001 s on 16 vCPUs (AMD EPYC)."]}